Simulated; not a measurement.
{"formula": "Pb6HgCl12", "space_group": "R-3", "property": "relaxed structure and formation energy", "method": {"name": "r²SCAN+rVV10", "program": "dft"}, "notes": ["A learned potential took the relaxation's first steps, and DFT finished it. No distortion of lower symmetry was looked for, except any that an order of spins or orbitals brings, so the crystal may be unstable against one.", "The values with spin–orbit coupling rest on a further run, with no atom moved. All the others leave it out. In our tests on four compounds of Pb, formation energies lay 0.12 eV per atom below measured enthalpies on average without the coupling, and 0.03 below with it.", "The hull is built from a list of measured and predicted phases of these elements, in the same method. Most of those were relaxed by a learned potential and then loosely by DFT, which in a few left the potential's cell as it was.", "Without spin–orbit coupling, which lowers free atoms of Tl, Pb, Bi and Po, the cohesive energy is too high.", "A label such as Cl1 counts that element's sites, in the structure's order.", "The formation energy is relative to fcc Pb, solid Hg and Cl₂ molecules.", "Our list of phases has no other structure of this formula, so none was compared.", "Without spin–orbit coupling, the gap in r²SCAN+rVV10 of a halide of Tl or Pb is typically about 10% too narrow.", "With spin–orbit coupling a gap in r²SCAN+rVV10 is usually too narrow, so it needn't be nearer the real one than the gap without."], "values": {"formation_energy_eV_per_atom": -1.277, "energy_above_hull_meV_per_atom": 110, "cohesive_energy_eV_per_atom": 3.12, "band_gap_eV": 2.67, "gap_is_direct": false, "least_direct_gap_eV": 2.75, "density_g_per_cm3": 5.4, "volume_Å3_per_atom": 30.28, "magnetic_order": "none", "formation_energy_with_spin_orbit_eV_per_atom": -1.173, "band_gap_with_spin_orbit_eV": 1.9, "least_direct_gap_with_spin_orbit_eV": 1.98, "dimensions_of_bonding": 3, "is_polar": false, "nearest_neighbours_Å": {"Pb–Cl": 2.83, "Hg–Cl": 3.66}, "neighbours": {"Pb": "6 Cl at 2.83 to 2.98 Å", "Hg": "12 Cl (6 at 3.66 and 6 at 4.05 Å)", "Cl1": "3 Pb (1 at 2.83, 1 at 2.90 and 1 at 2.93 Å) and 1 Hg at 3.66 Å", "Cl2": "3 Pb (2 at 2.87 and 1 at 2.98 Å) and 1 Hg at 4.05 Å"}, "lowest_mixture_of_other_formulas": [{"formula": "PbCl2", "space_group": "Pnma", "share_of_atoms": 0.947, "formation_energy_eV_per_atom": -1.464, "structure_is_from": "the Materials Project"}, {"formula": "Hg", "share_of_atoms": 0.053}], "energy_above_that_mixture_meV_per_atom": 110}, "structure": {"cell": {"a": 14.578, "c": 9.378}, "sites": [["Pb", "18f", 0.0873, 0.5051, 0.3178], ["Hg", "3a", 0, 0, 0], ["Cl", "18f", 0.0339, 0.263, 0.9379], ["Cl", "18f", 0.066, 0.1921, 0.3425]], "relaxed_in": "r²SCAN+rVV10", "before_relaxation": {"source": "a calculated one from the Alexandria database", "space_group": "R-3", "cell": {"a": 14.629, "c": 10.372}, "sites": [["Pb", "18f", 0.0848, 0.5079, 0.3127], ["Hg", "3a", 0, 0, 0], ["Cl", "18f", 0.0291, 0.2714, 0.9041], ["Cl", "18f", 0.0743, 0.1939, 0.366]]}}, "notes_on_the_results": {"notes": ["Through its 6 Cl, Pb shares a face with 1 Hg, edges with 3 Pb and 1 Hg, and corners with 6 Pb (Pb–Cl–Pb 116 to 144°) and 1 Hg. Through its 12 Cl, Hg shares faces with 6 Pb, edges with 6 Pb, and corners with 6 Pb.", "No moments survive from a start with parallel spins.", "The band gap is indirect, from the zone-boundary point k = (0, 1, 0.5) to a point near k = (0, 0, 0.6). The least direct gap lies at a point near k = (0, 0, 0.6). Here k is in the reciprocal axes of the conventional cell."], "on_the_method": {"known_error": "On compounds with a large volume per atom in our tests, it missed measured formation enthalpies by 0.06 eV per atom and volumes by 1.7% on average. Its competing phases and elements may have used any of our builds. Put on one zero, their energies agreed within 0.13 meV per atom in nine of ten, but about one magnetic run in fifty ended in another state."}}, "run_times": {"relaxation_and_ground_state": ["The learned potential PET-MAD, first guess at the structure, which DFT may not use (19 atoms): 14 s on 4 vCPUs (Intel Xeon).", "r²SCAN+rVV10 single point (19 atoms, 3×3×3 k-mesh, spin-polarised): 5 s on 16 vCPUs (AMD EPYC).", "r²SCAN+rVV10 single point (19 atoms, 3×3×3 k-mesh): 19 s on 4 vCPUs (Intel Xeon).", "r²SCAN+rVV10 relaxation, 3 runs (19 atoms): from 8 s (3×3×3 k-mesh, 2 steps) to 25 s (3×3×3 k-mesh, 8 steps) on 16 vCPUs (Intel Xeon), summing to 50 s.", "r²SCAN+rVV10 single point with band energies, 2 runs (19 atoms, 3×3×3 k-mesh): 9 s (bands at 30 k-points) and 17 s (bands at 48 k-points) on 16 vCPUs (Intel Xeon).", "r²SCAN+rVV10+SOC single point with band energies, 2 runs (19 atoms, 3×3×3 k-mesh): 10 s (with a search for the band edges over many further k-points) and 20 s (bands at 11 k-points) on 16 vCPUs.", "Together these used 32 vCPU-minutes."]}}